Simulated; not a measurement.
{"series": "Loss of vtms from MCl(vtms) as a neutral molecule, in the gas", "what_changes": "the central atom, M", "about": "These values are gathered from the members' own records, and the series may have further members that aren't given here. A pair of members is compared in the methods that have both. The methods disagree on it if two put it in opposite orders, each by more than any stated margin, and it's otherwise too close to tell if one is within that margin. Signs are counted likewise. A percentage is null where the mean size is within the margin. Agreement between methods doesn't show that they're right.", "quantities": [{"quantity": "the reaction's enthalpy at 298 K, in kJ/mol", "methods_and_checks": ["Single points, in Gaussian bases, on PBE0-D3(BJ) structures, with shared vibrational and spin–orbit terms. CCSD(T) is in a triple-zeta basis, with MP2's correction to quadruple zeta. A member may never have been made. The check that follows covers only the members that are marked as within it. On 25 measured binding enthalpies of neutral ligands (mostly CO on transition metals, and amines and ethers on group 13), ωB97M-V is off by a mean of 13 kJ/mol (12%), and misses the marks that were set beforehand."], "members": [{"member": "CuCl(vtms)", "note": "It's within the check. ωB97M-V's reaction energy is 33 kJ/mol below CCSD(T)'s 203 (both electronic), so the main value is unsure.", "ωB97M-V": 165.4, "PBE0-D3(BJ)": 179.8, "r²SCAN-D4": 213.9, "ωB97M(2)": 200.5, "CCSD(T)": 198.5}, {"member": "AgCl(vtms)", "ωB97M-V": 118.4, "PBE0-D3(BJ)": 129.5, "r²SCAN-D4": 146.4, "ωB97M(2)": 132.7, "CCSD(T)": 133.6}, {"member": "AuCl(vtms)", "note": "It's within the check.", "ωB97M-V": 201.4, "PBE0-D3(BJ)": 217.5, "r²SCAN-D4": 232.5, "ωB97M(2)": 218.8, "CCSD(T)": 212.0}], "agreement": {"margin": 4.0, "all methods": {"on_each_member's_sign": {"agree": 3, "disagree": 0}, "on_each_pair's_order": {"agree": 3, "disagree": 0}}, "PBE0-D3(BJ) against ωB97M-V": {"on_each_member's_sign": {"agree": 3, "disagree": 0}, "on_each_pair's_order": {"agree": 3, "disagree": 0}, "mean_difference": 13.9, "mean_absolute_difference_as_percent_of_the_mean_size": 8.6, "mean_absolute_difference_in_changes_between_members_as_percent_of_their_mean_size": 6.0}, "r²SCAN-D4 against ωB97M-V": {"on_each_member's_sign": {"agree": 3, "disagree": 0}, "on_each_pair's_order": {"agree": 3, "disagree": 0}, "mean_difference": 35.9, "mean_absolute_difference_as_percent_of_the_mean_size": 22.2, "mean_absolute_difference_in_changes_between_members_as_percent_of_their_mean_size": 24.7}, "ωB97M(2) against ωB97M-V": {"on_each_member's_sign": {"agree": 3, "disagree": 0}, "on_each_pair's_order": {"agree": 3, "disagree": 0}, "mean_difference": 22.3, "mean_absolute_difference_as_percent_of_the_mean_size": 13.8, "mean_absolute_difference_in_changes_between_members_as_percent_of_their_mean_size": 25.1}, "CCSD(T) against ωB97M-V": {"on_each_member's_sign": {"agree": 3, "disagree": 0}, "on_each_pair's_order": {"agree": 3, "disagree": 0}, "mean_difference": 19.6, "mean_absolute_difference_as_percent_of_the_mean_size": 12.1, "mean_absolute_difference_in_changes_between_members_as_percent_of_their_mean_size": 27.1}}}]}